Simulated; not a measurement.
{"formula": "Ag6AlSb", "space_group": "P4/mmm", "property": "Bader charges", "method": {"name": "r²SCAN, with Bader's analysis of the density", "program": "our DFT code", "known_error": "In our tests on over 100 crystals, our DFT code's and VASP's mean charges of an element differed by 0.01 e in the median, and by about 0.3 e at most, in perchlorates, where our DFT code's match a calculation with all the electrons."}, "notes": ["Sites are numbered by element in the order of the structure's list, and are given only where an element's atoms differ by 0.05 e or more.", "A Bader charge is not an oxidation state: in a salt it's usually smaller, and in an alloy it also counts how the atoms share the space.", "Our own script averages the atoms' charges, and gives any maximum of the density on a bond between two like atoms of a non-metal or metalloid to those atoms.", "Electrons between the atoms, as in an electride, count as an atom's unless the density has a maximum there.", "The values leave out spin–orbit coupling."], "structure": {"cell": {"a": 4.131, "c": 8.447}, "sites": [["Ag", "1a", 0, 0, 0], ["Ag", "1b", 0, 0, 0.5], ["Ag", "4i", 0, 0.5, 0.2332], ["Al", "1c", 0.5, 0.5, 0], ["Sb", "1d", 0.5, 0.5, 0.5]], "relaxed_in": "r²SCAN", "starting_structure": "a calculated one from the Alexandria database"}, "values": {"mean_charges_e": {"Ag": -0.16, "Al": 1.03, "Sb": -0.07}, "charges_of_unlike_sites_e": {"Ag1": -0.24, "Ag2": -0.01, "Ag3": -0.18}, "mean_basin_volumes_Å3": {"Ag": 18.2, "Al": 12.1, "Sb": 23.0}}, "ground_state": {"method": "r²SCAN", "program": "our DFT code", "energy_above_hull_meV_per_atom": 84, "magnetic_order": "none"}, "run_times": {"this_property": ["Our DFT code, r²SCAN single point with Bader charges (8 atoms, 576 k-points): 21 s on 4 vCPUs (AMD EPYC)."]}}